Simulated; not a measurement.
{"series": "on several surfaces: TaCl₅ binds at X–H and loses Cl as HCl", "what_changes": "the surface", "about": "These values are gathered from the members' own records, and the series may have further members that aren't given here. A pair of members is compared in the methods that have both. The methods disagree on it if two put it in opposite orders, each by more than any stated margin, and it's otherwise too close to tell if one is within that margin. Signs are counted likewise. A percentage is null where the mean size is within the margin. Agreement between methods doesn't show that they're right.", "quantities": [{"quantity": "the barrier from the lowest earlier minimum on the surface to the saddle, in eV", "methods_and_checks": [{"for": ["Si(100)-(2×1), with one H on each dimer atom"], "about": "Plane-wave PAW DFT on slabs in VASP 6.6.1, with no zero-point terms. A learned potential proposed the structures, r²SCAN+rVV10 converged them, and any other method is a single point on those. This sort of step hasn't been checked against measurements. Where 17 of our saddles' energies from the gas were set against experiments, mostly for small molecules on silicon and metals, r²SCAN+rVV10 was off by 0.38 eV on average (70% of their mean size), and too low in 16. On the same structures the error was 0.30 eV (55%) in rev-vdW-DF2, 0.28 eV (51%) in RPBE. These checks, and any counts of repeated searches, are from calculations in our DFT code, another code. On our DFT code's structures for 81 cases, VASP's barriers and energies differed from that code's by a mean 0.016 eV in r²SCAN+rVV10 (1.4% of their mean size), by 0.009 eV or less in HSE06-D3(BJ) and RPBE (under 1%), and by 0.031 eV in rev-vdW-DF2 (3%). In the 38 quickest of 64 cases that were repeated whole, r²SCAN+rVV10's values differed by a median 0.013 eV (1%). But three of those searches ended with another path or site, and had values up to fourfold, or 1.5 eV, apart. RPBE has no dispersion term, so can put a state that dispersion binds, as it does a large adsorbed molecule, far too high. The methods' agreement is therefore also counted without it. A value “on a cluster” is a hybrid's on the slab, corrected to the named method on a cluster that is cut from it, and so isn't independent of that hybrid's."}, {"for": ["amorphous InGaZnO₄ with 6.9 OH per nm²", "hydroxylated monoclinic ZrO₂(001), with 7.5 bridging OH per nm²"], "about": "Plane-wave PAW DFT on slabs in VASP 6.6.1, with no zero-point terms. A learned potential proposed the structures, r²SCAN+rVV10 converged them, and any other method is a single point on those. This sort of step missed our check against measurements. Against 4 measured apparent activation energies, of silanes with silica's OH and of water with Al–CH₃, with zero-point terms added, r²SCAN+rVV10 was off by 0.27 eV on average (31% of their mean size), and too low in 2. On the same structures the error was 0.26 eV (30%) in HSE06-D3(BJ), 0.28 eV (33%) in rev-vdW-DF2, 0.48 eV (56%) in RPBE. Of 5 differences over 0.3 eV between those cases, r²SCAN+rVV10 had the right sign in 3, and was off by 0.45 eV (55%) on average. One reference was measured in supercritical CO₂, and one is our slope through two measured rates. No barrier of a metal precursor, or on a nitride, was checked. As a rough test of energies, one molecule's ligand exchanges in r²SCAN+rVV10 released this share of a whole cycle's measured heat, which includes the film's condensation: 72% for Al₂O₃. These checks, and any counts of repeated searches, are from calculations in our DFT code, another code. On our DFT code's structures for 81 cases, VASP's barriers and energies differed from that code's by a mean 0.016 eV in r²SCAN+rVV10 (1.4% of their mean size), by 0.009 eV or less in HSE06-D3(BJ) and RPBE (under 1%), and by 0.031 eV in rev-vdW-DF2 (3%). In the 38 quickest of 64 cases that were repeated whole, r²SCAN+rVV10's values differed by a median 0.013 eV (1%). But three of those searches ended with another path or site, and had values up to fourfold, or 1.5 eV, apart. RPBE has no dispersion term, so can put a state that dispersion binds, as it does a large adsorbed molecule, far too high. The methods' agreement is therefore also counted without it."}], "members": [{"member": "Si(100)-(2×1), with one H on each dimer atom", "r²SCAN+rVV10": 1.36, "HSE06-D3(BJ)": 1.26, "rev-vdW-DF2": 1.29, "RPBE": 1.57, "ωB97M-V on a cluster": 1.43}, {"member": "amorphous InGaZnO₄ with 6.9 OH per nm²", "note": "No path was found."}, {"member": "hydroxylated monoclinic ZrO₂(001), with 7.5 bridging OH per nm²", "note": "Its own record lists a doubt. Its largest rise ends at a product far above its lowest. Its barrier is out of a deeper well, in which a bond has already changed. Its saddle is very loose, or another motion's.", "r²SCAN+rVV10": 1.49, "HSE06-D3(BJ)": 1.55, "rev-vdW-DF2": 1.33, "RPBE": 1.09}], "agreement": {"margin": 0.03, "all methods but RPBE and ωB97M-V on a cluster": {"on_each_member's_sign": {"agree": 2, "disagree": 0}, "on_each_pair's_order": {"agree": 1, "disagree": 0}}, "all methods": {"on_each_member's_sign": {"agree": 2, "disagree": 0}, "on_each_pair's_order": {"agree": 0, "disagree": 1}}, "HSE06-D3(BJ) against r²SCAN+rVV10": {"on_each_member's_sign": {"agree": 2, "disagree": 0}, "on_each_pair's_order": {"agree": 1, "disagree": 0}, "mean_difference": -0.02, "mean_absolute_difference_as_percent_of_the_mean_size": 5.6, "mean_absolute_difference_in_changes_between_members_as_percent_of_their_mean_size": 123.1}, "rev-vdW-DF2 against r²SCAN+rVV10": {"on_each_member's_sign": {"agree": 2, "disagree": 0}, "on_each_pair's_order": {"agree": 1, "disagree": 0}, "mean_difference": -0.115, "mean_absolute_difference_as_percent_of_the_mean_size": 8.1, "mean_absolute_difference_in_changes_between_members_as_percent_of_their_mean_size": 69.2}, "RPBE against r²SCAN+rVV10": {"on_each_member's_sign": {"agree": 2, "disagree": 0}, "on_each_pair's_order": {"agree": 0, "disagree": 1}, "mean_difference": -0.095, "mean_absolute_difference_as_percent_of_the_mean_size": 21.4, "mean_absolute_difference_in_changes_between_members_as_percent_of_their_mean_size": 469.2}}}, {"quantity": "the largest rise on the whole way from the reactants to the products, any desorption included, in eV", "methods_and_checks": [{"for": ["Si(100)-(2×1), with one H on each dimer atom"], "about": "Plane-wave PAW DFT on slabs in VASP 6.6.1, with no zero-point terms. A learned potential proposed the structures, r²SCAN+rVV10 converged them, and any other method is a single point on those. This sort of step hasn't been checked against measurements. Where 17 of our saddles' energies from the gas were set against experiments, mostly for small molecules on silicon and metals, r²SCAN+rVV10 was off by 0.38 eV on average (70% of their mean size), and too low in 16. On the same structures the error was 0.30 eV (55%) in rev-vdW-DF2, 0.28 eV (51%) in RPBE. These checks, and any counts of repeated searches, are from calculations in our DFT code, another code. On our DFT code's structures for 81 cases, VASP's barriers and energies differed from that code's by a mean 0.016 eV in r²SCAN+rVV10 (1.4% of their mean size), by 0.009 eV or less in HSE06-D3(BJ) and RPBE (under 1%), and by 0.031 eV in rev-vdW-DF2 (3%). In the 38 quickest of 64 cases that were repeated whole, r²SCAN+rVV10's values differed by a median 0.013 eV (1%). But three of those searches ended with another path or site, and had values up to fourfold, or 1.5 eV, apart. RPBE has no dispersion term, so can put a state that dispersion binds, as it does a large adsorbed molecule, far too high. The methods' agreement is therefore also counted without it. A value “on a cluster” is a hybrid's on the slab, corrected to the named method on a cluster that is cut from it, and so isn't independent of that hybrid's."}, {"for": ["amorphous InGaZnO₄ with 6.9 OH per nm²", "hydroxylated monoclinic ZrO₂(001), with 7.5 bridging OH per nm²"], "about": "Plane-wave PAW DFT on slabs in VASP 6.6.1, with no zero-point terms. A learned potential proposed the structures, r²SCAN+rVV10 converged them, and any other method is a single point on those. This sort of step missed our check against measurements. Against 4 measured apparent activation energies, of silanes with silica's OH and of water with Al–CH₃, with zero-point terms added, r²SCAN+rVV10 was off by 0.27 eV on average (31% of their mean size), and too low in 2. On the same structures the error was 0.26 eV (30%) in HSE06-D3(BJ), 0.28 eV (33%) in rev-vdW-DF2, 0.48 eV (56%) in RPBE. Of 5 differences over 0.3 eV between those cases, r²SCAN+rVV10 had the right sign in 3, and was off by 0.45 eV (55%) on average. One reference was measured in supercritical CO₂, and one is our slope through two measured rates. No barrier of a metal precursor, or on a nitride, was checked. As a rough test of energies, one molecule's ligand exchanges in r²SCAN+rVV10 released this share of a whole cycle's measured heat, which includes the film's condensation: 72% for Al₂O₃. These checks, and any counts of repeated searches, are from calculations in our DFT code, another code. On our DFT code's structures for 81 cases, VASP's barriers and energies differed from that code's by a mean 0.016 eV in r²SCAN+rVV10 (1.4% of their mean size), by 0.009 eV or less in HSE06-D3(BJ) and RPBE (under 1%), and by 0.031 eV in rev-vdW-DF2 (3%). In the 38 quickest of 64 cases that were repeated whole, r²SCAN+rVV10's values differed by a median 0.013 eV (1%). But three of those searches ended with another path or site, and had values up to fourfold, or 1.5 eV, apart. RPBE has no dispersion term, so can put a state that dispersion binds, as it does a large adsorbed molecule, far too high. The methods' agreement is therefore also counted without it."}], "members": [{"member": "Si(100)-(2×1), with one H on each dimer atom", "r²SCAN+rVV10": 1.36, "HSE06-D3(BJ)": 1.26, "rev-vdW-DF2": 1.29, "RPBE": 1.97, "ωB97M-V on a cluster": 1.43}, {"member": "amorphous InGaZnO₄ with 6.9 OH per nm²", "note": "No path was found."}, {"member": "hydroxylated monoclinic ZrO₂(001), with 7.5 bridging OH per nm²", "note": "Its own record lists a doubt. Its largest rise ends at a product far above its lowest. Its barrier is out of a deeper well, in which a bond has already changed.", "r²SCAN+rVV10": 1.75, "HSE06-D3(BJ)": 1.79, "rev-vdW-DF2": 1.54, "RPBE": 1.09}], "agreement": {"margin": 0.03, "all methods but RPBE and ωB97M-V on a cluster": {"on_each_member's_sign": {"agree": 2, "disagree": 0}, "on_each_pair's_order": {"agree": 1, "disagree": 0}}, "all methods": {"on_each_member's_sign": {"agree": 2, "disagree": 0}, "on_each_pair's_order": {"agree": 0, "disagree": 1}}, "HSE06-D3(BJ) against r²SCAN+rVV10": {"on_each_member's_sign": {"agree": 2, "disagree": 0}, "on_each_pair's_order": {"agree": 1, "disagree": 0}, "mean_difference": -0.03, "mean_absolute_difference_as_percent_of_the_mean_size": 4.5, "mean_absolute_difference_in_changes_between_members_as_percent_of_their_mean_size": 35.9}, "rev-vdW-DF2 against r²SCAN+rVV10": {"on_each_member's_sign": {"agree": 2, "disagree": 0}, "on_each_pair's_order": {"agree": 1, "disagree": 0}, "mean_difference": -0.14, "mean_absolute_difference_as_percent_of_the_mean_size": 9.0, "mean_absolute_difference_in_changes_between_members_as_percent_of_their_mean_size": 35.9}, "RPBE against r²SCAN+rVV10": {"on_each_member's_sign": {"agree": 2, "disagree": 0}, "on_each_pair's_order": {"agree": 0, "disagree": 1}, "mean_difference": -0.025, "mean_absolute_difference_as_percent_of_the_mean_size": 40.8, "mean_absolute_difference_in_changes_between_members_as_percent_of_their_mean_size": 325.6}}}, {"quantity": "the saddle's energy from the gas, in eV", "methods_and_checks": [{"for": ["Si(100)-(2×1), with one H on each dimer atom"], "about": "Plane-wave PAW DFT on slabs in VASP 6.6.1, with no zero-point terms. A learned potential proposed the structures, r²SCAN+rVV10 converged them, and any other method is a single point on those. This sort of step hasn't been checked against measurements. Where 17 of our saddles' energies from the gas were set against experiments, mostly for small molecules on silicon and metals, r²SCAN+rVV10 was off by 0.38 eV on average (70% of their mean size), and too low in 16. On the same structures the error was 0.30 eV (55%) in rev-vdW-DF2, 0.28 eV (51%) in RPBE. These checks, and any counts of repeated searches, are from calculations in our DFT code, another code. On our DFT code's structures for 81 cases, VASP's barriers and energies differed from that code's by a mean 0.016 eV in r²SCAN+rVV10 (1.4% of their mean size), by 0.009 eV or less in HSE06-D3(BJ) and RPBE (under 1%), and by 0.031 eV in rev-vdW-DF2 (3%). In the 38 quickest of 64 cases that were repeated whole, r²SCAN+rVV10's values differed by a median 0.013 eV (1%). But three of those searches ended with another path or site, and had values up to fourfold, or 1.5 eV, apart. RPBE has no dispersion term, so can put a state that dispersion binds, as it does a large adsorbed molecule, far too high. The methods' agreement is therefore also counted without it. A value “on a cluster” is a hybrid's on the slab, corrected to the named method on a cluster that is cut from it, and so isn't independent of that hybrid's."}, {"for": ["amorphous InGaZnO₄ with 6.9 OH per nm²", "hydroxylated monoclinic ZrO₂(001), with 7.5 bridging OH per nm²"], "about": "Plane-wave PAW DFT on slabs in VASP 6.6.1, with no zero-point terms. A learned potential proposed the structures, r²SCAN+rVV10 converged them, and any other method is a single point on those. This sort of step missed our check against measurements. Against 4 measured apparent activation energies, of silanes with silica's OH and of water with Al–CH₃, with zero-point terms added, r²SCAN+rVV10 was off by 0.27 eV on average (31% of their mean size), and too low in 2. On the same structures the error was 0.26 eV (30%) in HSE06-D3(BJ), 0.28 eV (33%) in rev-vdW-DF2, 0.48 eV (56%) in RPBE. Of 5 differences over 0.3 eV between those cases, r²SCAN+rVV10 had the right sign in 3, and was off by 0.45 eV (55%) on average. One reference was measured in supercritical CO₂, and one is our slope through two measured rates. No barrier of a metal precursor, or on a nitride, was checked. As a rough test of energies, one molecule's ligand exchanges in r²SCAN+rVV10 released this share of a whole cycle's measured heat, which includes the film's condensation: 72% for Al₂O₃. These checks, and any counts of repeated searches, are from calculations in our DFT code, another code. On our DFT code's structures for 81 cases, VASP's barriers and energies differed from that code's by a mean 0.016 eV in r²SCAN+rVV10 (1.4% of their mean size), by 0.009 eV or less in HSE06-D3(BJ) and RPBE (under 1%), and by 0.031 eV in rev-vdW-DF2 (3%). In the 38 quickest of 64 cases that were repeated whole, r²SCAN+rVV10's values differed by a median 0.013 eV (1%). But three of those searches ended with another path or site, and had values up to fourfold, or 1.5 eV, apart. RPBE has no dispersion term, so can put a state that dispersion binds, as it does a large adsorbed molecule, far too high. The methods' agreement is therefore also counted without it."}], "members": [{"member": "Si(100)-(2×1), with one H on each dimer atom", "r²SCAN+rVV10": 0.59, "HSE06-D3(BJ)": 0.26, "rev-vdW-DF2": 0.51, "RPBE": 1.97, "ωB97M-V on a cluster": 0.49}, {"member": "amorphous InGaZnO₄ with 6.9 OH per nm²", "note": "No path was found."}, {"member": "hydroxylated monoclinic ZrO₂(001), with 7.5 bridging OH per nm²", "note": "Its own record lists a doubt. Its largest rise ends at a product far above its lowest. Its barrier is out of a deeper well, in which a bond has already changed. Its saddle is very loose, or another motion's.", "r²SCAN+rVV10": -1.1, "HSE06-D3(BJ)": -1.34, "rev-vdW-DF2": -0.9, "RPBE": 0.53}], "agreement": {"margin": 0.03, "all methods but RPBE and ωB97M-V on a cluster": {"on_each_member's_sign": {"agree": 2, "disagree": 0}, "on_each_pair's_order": {"agree": 1, "disagree": 0}}, "all methods": {"on_each_member's_sign": {"agree": 1, "disagree": 1}, "on_each_pair's_order": {"agree": 1, "disagree": 0}}, "HSE06-D3(BJ) against r²SCAN+rVV10": {"on_each_member's_sign": {"agree": 2, "disagree": 0}, "on_each_pair's_order": {"agree": 1, "disagree": 0}, "mean_difference": -0.285, "mean_absolute_difference_as_percent_of_the_mean_size": 33.7, "mean_absolute_difference_in_changes_between_members_as_percent_of_their_mean_size": 5.3}, "rev-vdW-DF2 against r²SCAN+rVV10": {"on_each_member's_sign": {"agree": 2, "disagree": 0}, "on_each_pair's_order": {"agree": 1, "disagree": 0}, "mean_difference": 0.06, "mean_absolute_difference_as_percent_of_the_mean_size": 16.6, "mean_absolute_difference_in_changes_between_members_as_percent_of_their_mean_size": 16.6}, "RPBE against r²SCAN+rVV10": {"on_each_member's_sign": {"agree": 1, "disagree": 1}, "on_each_pair's_order": {"agree": 1, "disagree": 0}, "mean_difference": 1.5, "mean_absolute_difference_as_percent_of_the_mean_size": 178.1, "mean_absolute_difference_in_changes_between_members_as_percent_of_their_mean_size": 14.8}}}, {"quantity": "the adsorption energy, in eV", "methods_and_checks": [{"for": ["Si(100)-(2×1), with one H on each dimer atom"], "about": "Plane-wave PAW DFT on slabs in VASP 6.6.1, with no zero-point terms. A learned potential proposed the structures, r²SCAN+rVV10 converged them, and any other method is a single point on those. This sort of step hasn't been checked against measurements. Where 17 of our saddles' energies from the gas were set against experiments, mostly for small molecules on silicon and metals, r²SCAN+rVV10 was off by 0.38 eV on average (70% of their mean size), and too low in 16. On the same structures the error was 0.30 eV (55%) in rev-vdW-DF2, 0.28 eV (51%) in RPBE. These checks, and any counts of repeated searches, are from calculations in our DFT code, another code. On our DFT code's structures for 81 cases, VASP's barriers and energies differed from that code's by a mean 0.016 eV in r²SCAN+rVV10 (1.4% of their mean size), by 0.009 eV or less in HSE06-D3(BJ) and RPBE (under 1%), and by 0.031 eV in rev-vdW-DF2 (3%). In the 38 quickest of 64 cases that were repeated whole, r²SCAN+rVV10's values differed by a median 0.013 eV (1%). But three of those searches ended with another path or site, and had values up to fourfold, or 1.5 eV, apart. RPBE has no dispersion term, so can put a state that dispersion binds, as it does a large adsorbed molecule, far too high. The methods' agreement is therefore also counted without it. A value “on a cluster” is a hybrid's on the slab, corrected to the named method on a cluster that is cut from it, and so isn't independent of that hybrid's."}, {"for": ["amorphous InGaZnO₄ with 6.9 OH per nm²", "hydroxylated monoclinic ZrO₂(001), with 7.5 bridging OH per nm²"], "about": "Plane-wave PAW DFT on slabs in VASP 6.6.1, with no zero-point terms. A learned potential proposed the structures, r²SCAN+rVV10 converged them, and any other method is a single point on those. This sort of step missed our check against measurements. Against 4 measured apparent activation energies, of silanes with silica's OH and of water with Al–CH₃, with zero-point terms added, r²SCAN+rVV10 was off by 0.27 eV on average (31% of their mean size), and too low in 2. On the same structures the error was 0.26 eV (30%) in HSE06-D3(BJ), 0.28 eV (33%) in rev-vdW-DF2, 0.48 eV (56%) in RPBE. Of 5 differences over 0.3 eV between those cases, r²SCAN+rVV10 had the right sign in 3, and was off by 0.45 eV (55%) on average. One reference was measured in supercritical CO₂, and one is our slope through two measured rates. No barrier of a metal precursor, or on a nitride, was checked. As a rough test of energies, one molecule's ligand exchanges in r²SCAN+rVV10 released this share of a whole cycle's measured heat, which includes the film's condensation: 72% for Al₂O₃. These checks, and any counts of repeated searches, are from calculations in our DFT code, another code. On our DFT code's structures for 81 cases, VASP's barriers and energies differed from that code's by a mean 0.016 eV in r²SCAN+rVV10 (1.4% of their mean size), by 0.009 eV or less in HSE06-D3(BJ) and RPBE (under 1%), and by 0.031 eV in rev-vdW-DF2 (3%). In the 38 quickest of 64 cases that were repeated whole, r²SCAN+rVV10's values differed by a median 0.013 eV (1%). But three of those searches ended with another path or site, and had values up to fourfold, or 1.5 eV, apart. RPBE has no dispersion term, so can put a state that dispersion binds, as it does a large adsorbed molecule, far too high. The methods' agreement is therefore also counted without it."}], "members": [{"member": "Si(100)-(2×1), with one H on each dimer atom", "r²SCAN+rVV10": -0.77, "HSE06-D3(BJ)": -1.0, "rev-vdW-DF2": -0.78, "RPBE": 0.4, "ωB97M-V on a cluster": -0.94}, {"member": "amorphous InGaZnO₄ with 6.9 OH per nm²", "note": "Its own record lists a doubt. In its adsorbed state a bond of the surface's own has already changed. It lies at whichever site of one amorphous patch its own search chose, so a difference from another member can be that of their sites.", "r²SCAN+rVV10": -2.85, "HSE06-D3(BJ)": -2.97, "rev-vdW-DF2": -2.41, "RPBE": -1.04}, {"member": "hydroxylated monoclinic ZrO₂(001), with 7.5 bridging OH per nm²", "note": "Its own record lists a doubt. Its largest rise ends at a product far above its lowest. Its barrier is out of a deeper well, in which a bond has already changed.", "r²SCAN+rVV10": -2.3, "HSE06-D3(BJ)": -2.63, "rev-vdW-DF2": -1.96, "RPBE": -0.01}], "agreement": {"margin": 0.03, "all methods but RPBE and ωB97M-V on a cluster": {"on_each_member's_sign": {"agree": 3, "disagree": 0}, "on_each_pair's_order": {"agree": 3, "disagree": 0}}, "all methods": {"on_each_member's_sign": {"agree": 1, "disagree": 1, "too_close_to_tell": 1}, "on_each_pair's_order": {"agree": 3, "disagree": 0}}, "HSE06-D3(BJ) against r²SCAN+rVV10": {"on_each_member's_sign": {"agree": 3, "disagree": 0}, "on_each_pair's_order": {"agree": 3, "disagree": 0}, "mean_difference": -0.227, "mean_absolute_difference_as_percent_of_the_mean_size": 11.5, "mean_absolute_difference_in_changes_between_members_as_percent_of_their_mean_size": 10.1}, "rev-vdW-DF2 against r²SCAN+rVV10": {"on_each_member's_sign": {"agree": 3, "disagree": 0}, "on_each_pair's_order": {"agree": 3, "disagree": 0}, "mean_difference": 0.257, "mean_absolute_difference_as_percent_of_the_mean_size": 13.3, "mean_absolute_difference_in_changes_between_members_as_percent_of_their_mean_size": 21.6}, "RPBE against r²SCAN+rVV10": {"on_each_member's_sign": {"agree": 1, "disagree": 1, "too_close_to_tell": 1}, "on_each_pair's_order": {"agree": 3, "disagree": 0}, "mean_difference": 1.76, "mean_absolute_difference_as_percent_of_the_mean_size": 89.0, "mean_absolute_difference_in_changes_between_members_as_percent_of_their_mean_size": 53.8}}}, {"quantity": "the reaction energy, in eV", "methods_and_checks": [{"for": ["Si(100)-(2×1), with one H on each dimer atom"], "about": "Plane-wave PAW DFT on slabs in VASP 6.6.1, with no zero-point terms. A learned potential proposed the structures, r²SCAN+rVV10 converged them, and any other method is a single point on those. This sort of step hasn't been checked against measurements. Where 17 of our saddles' energies from the gas were set against experiments, mostly for small molecules on silicon and metals, r²SCAN+rVV10 was off by 0.38 eV on average (70% of their mean size), and too low in 16. On the same structures the error was 0.30 eV (55%) in rev-vdW-DF2, 0.28 eV (51%) in RPBE. These checks, and any counts of repeated searches, are from calculations in our DFT code, another code. On our DFT code's structures for 81 cases, VASP's barriers and energies differed from that code's by a mean 0.016 eV in r²SCAN+rVV10 (1.4% of their mean size), by 0.009 eV or less in HSE06-D3(BJ) and RPBE (under 1%), and by 0.031 eV in rev-vdW-DF2 (3%). In the 38 quickest of 64 cases that were repeated whole, r²SCAN+rVV10's values differed by a median 0.013 eV (1%). But three of those searches ended with another path or site, and had values up to fourfold, or 1.5 eV, apart. RPBE has no dispersion term, so can put a state that dispersion binds, as it does a large adsorbed molecule, far too high. The methods' agreement is therefore also counted without it. A value “on a cluster” is a hybrid's on the slab, corrected to the named method on a cluster that is cut from it, and so isn't independent of that hybrid's."}, {"for": ["amorphous InGaZnO₄ with 6.9 OH per nm²", "hydroxylated monoclinic ZrO₂(001), with 7.5 bridging OH per nm²"], "about": "Plane-wave PAW DFT on slabs in VASP 6.6.1, with no zero-point terms. A learned potential proposed the structures, r²SCAN+rVV10 converged them, and any other method is a single point on those. This sort of step missed our check against measurements. Against 4 measured apparent activation energies, of silanes with silica's OH and of water with Al–CH₃, with zero-point terms added, r²SCAN+rVV10 was off by 0.27 eV on average (31% of their mean size), and too low in 2. On the same structures the error was 0.26 eV (30%) in HSE06-D3(BJ), 0.28 eV (33%) in rev-vdW-DF2, 0.48 eV (56%) in RPBE. Of 5 differences over 0.3 eV between those cases, r²SCAN+rVV10 had the right sign in 3, and was off by 0.45 eV (55%) on average. One reference was measured in supercritical CO₂, and one is our slope through two measured rates. No barrier of a metal precursor, or on a nitride, was checked. As a rough test of energies, one molecule's ligand exchanges in r²SCAN+rVV10 released this share of a whole cycle's measured heat, which includes the film's condensation: 72% for Al₂O₃. These checks, and any counts of repeated searches, are from calculations in our DFT code, another code. On our DFT code's structures for 81 cases, VASP's barriers and energies differed from that code's by a mean 0.016 eV in r²SCAN+rVV10 (1.4% of their mean size), by 0.009 eV or less in HSE06-D3(BJ) and RPBE (under 1%), and by 0.031 eV in rev-vdW-DF2 (3%). In the 38 quickest of 64 cases that were repeated whole, r²SCAN+rVV10's values differed by a median 0.013 eV (1%). But three of those searches ended with another path or site, and had values up to fourfold, or 1.5 eV, apart. RPBE has no dispersion term, so can put a state that dispersion binds, as it does a large adsorbed molecule, far too high. The methods' agreement is therefore also counted without it."}], "members": [{"member": "Si(100)-(2×1), with one H on each dimer atom", "r²SCAN+rVV10": 0.57, "HSE06-D3(BJ)": 0.16, "rev-vdW-DF2": 0.48, "RPBE": 1.36, "ωB97M-V on a cluster": 0.26}, {"member": "amorphous InGaZnO₄ with 6.9 OH per nm²", "note": "Its own record lists a doubt. It lies at whichever site of one amorphous patch its own search chose, so a difference from another member can be that of their sites.", "r²SCAN+rVV10": -1.96, "HSE06-D3(BJ)": -1.94, "rev-vdW-DF2": -1.44, "RPBE": 0.35}, {"member": "hydroxylated monoclinic ZrO₂(001), with 7.5 bridging OH per nm²", "note": "Its own record lists a doubt. Its largest rise ends at a product far above its lowest. Its barrier is out of a deeper well, in which a bond has already changed.", "r²SCAN+rVV10": -1.98, "HSE06-D3(BJ)": -2.31, "rev-vdW-DF2": -1.73, "RPBE": -0.43}], "agreement": {"margin": 0.03, "all methods but RPBE and ωB97M-V on a cluster": {"on_each_member's_sign": {"agree": 3, "disagree": 0}, "on_each_pair's_order": {"agree": 2, "disagree": 0, "too_close_to_tell": 1}}, "all methods": {"on_each_member's_sign": {"agree": 2, "disagree": 1}, "on_each_pair's_order": {"agree": 2, "disagree": 0, "too_close_to_tell": 1}}, "HSE06-D3(BJ) against r²SCAN+rVV10": {"on_each_member's_sign": {"agree": 3, "disagree": 0}, "on_each_pair's_order": {"agree": 2, "disagree": 0, "too_close_to_tell": 1}, "mean_difference": -0.24, "mean_absolute_difference_as_percent_of_the_mean_size": 16.9, "mean_absolute_difference_in_changes_between_members_as_percent_of_their_mean_size": 16.9}, "rev-vdW-DF2 against r²SCAN+rVV10": {"on_each_member's_sign": {"agree": 3, "disagree": 0}, "on_each_pair's_order": {"agree": 2, "disagree": 0, "too_close_to_tell": 1}, "mean_difference": 0.227, "mean_absolute_difference_as_percent_of_the_mean_size": 19.1, "mean_absolute_difference_in_changes_between_members_as_percent_of_their_mean_size": 23.9}, "RPBE against r²SCAN+rVV10": {"on_each_member's_sign": {"agree": 2, "disagree": 1}, "on_each_pair's_order": {"agree": 2, "disagree": 0, "too_close_to_tell": 1}, "mean_difference": 1.55, "mean_absolute_difference_as_percent_of_the_mean_size": 103.1, "mean_absolute_difference_in_changes_between_members_as_percent_of_their_mean_size": 59.6}}}]}